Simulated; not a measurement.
{"formula": "La3BiO3", "space_group": "C2/m", "property": "band gap under pressure", "method": {"name": "r²SCAN, from cells of slightly less and more volume with the shape and atoms relaxed, at 0 K", "program": "dft", "known_error": "In our tests of r²SCAN on nine mostly stiff crystals without moments, the gap's dE/d ln V was on average 1.0 eV from the measured one and its dE/dP 7 meV per GPa, though a soft crystal's error per GPa can be many times that."}, "notes": ["The slopes leave out spin–orbit coupling, which can change them.", "The remaining notes are on the crystal's structure and ground state.", "With spin–orbit coupling a gap in r²SCAN is usually too narrow, so it needn't be nearer the real one than the gap without."], "caution": "Some of these results are doubtful; see the notes after them.", "values": {"gap_slope_with_pressure_meV_per_GPa": null, "gap_slope_with_log_volume_eV": null, "least_direct_gap_slope_with_log_volume_eV": -1.2, "hydrostatic_bulk_modulus_GPa": 81.4}, "structure": {"cell": {"a": 13.94, "b": 4.163, "c": 12.413, "beta": 118.75}, "sites": [["La", "4i", 0.1206, 0, 0.4426], ["La", "4i", 0.1284, 0, 0.9024], ["La", "4i", 0.3487, 0, 0.7951], ["Bi", "4i", 0.3772, 0, 0.3171], ["O", "4i", 0.0633, 0, 0.2007], ["O", "4i", 0.3105, 0, 0.5897], ["O", "4i", 0.3405, 0, 0.9885]], "relaxed_in": "r²SCAN", "starting_structure": "a guess, made by putting other elements into another crystal's structure, and relaxing or resizing it with learned potentials"}, "ground_state": {"method": "r²SCAN", "program": "dft", "energy_above_hull_meV_per_atom": 0, "band_gap_eV": 0.83, "band_gap_with_spin_orbit_eV": 0.68, "magnetic_order": "none"}, "notes_on_the_results": {"notes": ["With 2% less and more volume (steps of 0.02 in ln V), and the shape and atoms relaxed, the pressure changes by +1.68 and −1.58 GPa, which is a bulk modulus of 81.4 GPa. Each 1% of volume changes a by 0.40%, b by 0.15% and c by 0.41%, and the angles too.", "The r²SCAN gap changes by +10 meV when squeezed and by −19 meV when stretched. Those make no single slope. The squeezed side alone gives a dE/d ln V of −0.48 eV and the stretched side −0.97, and neither counts as a result.", "The least direct gap changes by +21 meV when squeezed and by −27 meV when stretched, so its dE/d ln V is −1.20 eV and its dE/dP is 14.7 meV per GPa.", "The remaining notes are on the crystal's structure and ground state.", "At its size, the gap in r²SCAN is typically 20 to 40% too narrow, by our tests, and can be under half the real one."]}, "run_times": {"this_property": ["r²SCAN relaxation in a fixed cell, 9 runs (14 atoms, 135 k-points): from 43 s (5 steps) to 71 s (6 steps) on 16 vCPUs, summing to 8.2 min.", "r²SCAN single point with band energies, 3 runs (14 atoms): from 10 s to 21 s (both of those: 80 k-points, bands at 61 k-points) on 16 vCPUs, summing to 43 s.", "Together these used 2.4 vCPU-hours."]}}